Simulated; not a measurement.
{"formula": "Y4SiTe2S", "space_group": "P2/m", "property": "electric field gradients and quadrupole couplings", "method": {"name": "r²SCAN+rVV10", "program": "dft", "known_error": "In our tests on 74 crystals, 83 quadrupole couplings of various elements lay typically 10% from the measured ones, and within 25% four times in five, though small ones can be far off."}, "notes": ["The gradients are for atoms at rest. Vzz is the tensor's principal value of largest size. A coupling is the size of eQVzz/h, for the isotope's tabulated quadrupole moment Q (Stone, IAEA, INDC(NDS)-0833, 2021). A site's number counts its element's sites in the structure's order.", "Spin–orbit coupling is left out, which can move the gradients at and beside Te. In our tests it moved some heavy elements' by next to nothing, and Bi's in Bi₂Se₃ by over half."], "caution": "Some of these results are doubtful; see the notes after them.", "values": {"sites": {"Y1": {"Vzz_1e21_V_per_m2": -4.41, "asymmetry": 0.04}, "Y2": {"Vzz_1e21_V_per_m2": 4.48, "asymmetry": 0.22}, "Si": {"Vzz_1e21_V_per_m2": 0.25, "asymmetry": 0.84}, "Te1": {"Vzz_1e21_V_per_m2": 5.06, "asymmetry": 0.36}, "Te2": {"Vzz_1e21_V_per_m2": 6.47, "asymmetry": 0.32}, "S": {"Vzz_1e21_V_per_m2": -0.85, "asymmetry": 0.79, "Vzz_axis": "along a", "isotope": "33S", "quadrupole_coupling_size_MHz": 1.43, "highest_NQR_line_MHz": 0.785}}}, "structure": {"cell": {"a": 7.143, "b": 4.143, "c": 7.417, "beta": 108.88}, "sites": [["Y", "2m", 0.2598, 0, 0.7876], ["Y", "2n", 0.236, 0.5, 0.2159], ["Si", "1a", 0, 0, 0], ["Te", "1f", 0, 0.5, 0.5], ["Te", "1g", 0.5, 0, 0.5], ["S", "1e", 0.5, 0.5, 0]], "relaxed_in": "r²SCAN+rVV10", "starting_structure": "a calculated one from the Alexandria database"}, "ground_state": {"method": "r²SCAN+rVV10", "program": "dft", "energy_above_hull_meV_per_atom": 13, "magnetic_order": "none"}, "notes_on_the_results": {"notes": ["By Löwdin's projections, S's p orbital along the axis of Vzz holds 1.58 electrons, and the two across it 1.58 each on average. These counts move charge from anions to cations, so they compare only between sites with like neighbours, and to about 0.03 electron. In our tests an imbalance of under 0.2 electron followed the gradient poorly.", "At Y1, Y2, Si, Te1 and Te2, a coarser mesh of k-points may change the gradient by up to a quarter, or by 0.04 × 10²¹ V/m² where it is small.", "Where the asymmetry is near 1, Vzz's sign and axis say little."]}, "run_times": {"this_property": ["r²SCAN+rVV10 single point with electric field gradients, 2 runs (8 atoms): 17 s (936 k-points) and 31 s (1,936 k-points) on 16 vCPUs (AMD EPYC).", "r²SCAN+rVV10 single point (8 atoms, 420 k-points): 13 s on 16 vCPUs (AMD EPYC).", "Together these used 16 vCPU-minutes."]}}